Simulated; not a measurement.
{"formula": "CuGeSiP3", "space_group": "Cm", "property": "Bader charges", "method": {"name": "r²SCAN, with Bader's analysis of the density", "program": "our DFT code", "known_error": "In our tests on over 100 crystals, our DFT code's and VASP's mean charges of an element differed by 0.01 e in the median, and by about 0.3 e at most, in perchlorates, where our DFT code's match a calculation with all the electrons."}, "notes": ["Sites are numbered by element in the order of the structure's list, and are given only where an element's atoms differ by 0.05 e or more.", "A Bader charge is not an oxidation state: in a salt it's usually smaller, and in an alloy it also counts how the atoms share the space.", "Our own script averages the atoms' charges, and gives any maximum of the density on a bond between two like atoms of a non-metal or metalloid to those atoms.", "Electrons between the atoms, as in an electride, count as an atom's unless the density has a maximum there."], "caution": "The crystal's structure or ground state is in some doubt; see the notes after the results.", "structure": {"cell": {"a": 12.36, "b": 3.731, "c": 5.319, "beta": 115.37}, "sites": [["Cu", "2a", 0, 0, 0], ["Ge", "2a", 0.3353, 0, 0.3242], ["Si", "2a", 0.6615, 0, 0.6481], ["P", "2a", 0.161, 0, 0.9026], ["P", "2a", 0.503, 0, 0.2409], ["P", "2a", 0.8333, 0, 0.5939]], "relaxed_in": "r²SCAN", "starting_structure": "a calculated one from the Open Quantum Materials Database"}, "values": {"mean_charges_e": {"Cu": 0.27, "Ge": 0.74, "Si": 2.03, "P": -1.01}, "charges_of_unlike_sites_e": {"P1": -1.16, "P2": -0.97, "P3": -0.92}, "mean_basin_volumes_Å3": {"Cu": 14.0, "Ge": 16.4, "Si": 9.3, "P": 23.7}}, "ground_state": {"method": "r²SCAN", "program": "our DFT code", "energy_above_hull_meV_per_atom": 7, "magnetic_order": "none"}, "notes_on_the_results": {"notes": ["The remaining notes are on the crystal's structure and ground state.", "The ground state's bands, in r²SCAN, touch or overlap only slightly, and that functional can close a real gap."]}, "run_times": {"this_property": ["Our DFT code, r²SCAN single point with Bader charges (6 atoms, 960 k-points): 9 s on 16 vCPUs (AMD EPYC)."]}}